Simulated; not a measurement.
{"formula": "MgNiAl3", "space_group": "Pnma", "property": "electric field gradients and quadrupole couplings", "method": {"name": "r²SCAN", "program": "our DFT code", "known_error": "In our tests on 74 crystals, 83 quadrupole couplings of various elements lay typically 10% from the measured ones, and within 25% four times in five, though small ones can be far off."}, "notes": ["The gradients are for atoms at rest. Vzz is the tensor's principal value of largest size. A coupling is the size of eQVzz/h, for the isotope's tabulated quadrupole moment Q (Stone, IAEA, INDC(NDS)-0833, 2021). A site's number counts its element's sites in the structure's order.", "The gradient at Ni is less sure than the known error says. In our repeats of gradients over 0.3 × 10²¹ V/m² that passed our other checks, our DFT code's and VASP's sizes differed by over a quarter at 17 of 48 sites of Ni and 12 of 44 of Ir, against 4% of all others."], "caution": "Some of these results are doubtful; see the notes after them.", "structure": {"cell": {"a": 8.033, "b": 3.829, "c": 10.537}, "sites": [["Mg", "4c", 0.1708, 0.25, 0.0153], ["Ni", "4c", 0.1408, 0.25, 0.6356], ["Al", "4c", 0.0447, 0.25, 0.4169], ["Al", "4c", 0.3314, 0.25, 0.2796], ["Al", "4c", 0.4156, 0.25, 0.719]], "relaxed_in": "r²SCAN", "starting_structure": "a calculated one from the Alexandria database"}, "values": {"sites": {"Mg": {"Vzz_1e21_V_per_m2": 0.98, "asymmetry": 0.04, "isotope": "25Mg", "quadrupole_coupling_size_MHz": 4.73, "highest_NQR_line_MHz": 1.42}, "Ni": {"Vzz_1e21_V_per_m2": 1.44, "asymmetry": 0.23, "isotope": "61Ni", "quadrupole_coupling_size_MHz": 5.64, "highest_NQR_line_MHz": 2.84}, "Al1": {"Vzz_1e21_V_per_m2": -0.91, "asymmetry": 0.92, "Vzz_axis": "towards a neighbouring Al", "isotope": "27Al", "quadrupole_coupling_size_MHz": 3.24, "highest_NQR_line_MHz": 0.868}, "Al2": {"Vzz_1e21_V_per_m2": 1.37, "asymmetry": 0.2, "Vzz_axis": "at 70° to its shortest bond (to Ni)", "isotope": "27Al", "quadrupole_coupling_size_MHz": 4.86, "highest_NQR_line_MHz": 1.45}, "Al3": {"Vzz_1e21_V_per_m2": -4.45, "asymmetry": 0.21, "Vzz_axis": "towards a neighbouring Ni", "isotope": "27Al", "quadrupole_coupling_size_MHz": 15.8, "highest_NQR_line_MHz": 4.69}}}, "ground_state": {"method": "r²SCAN", "program": "our DFT code", "energy_above_hull_meV_per_atom": 35, "magnetic_order": "none"}, "notes_on_the_results": {"notes": ["By Löwdin's projections, Al1's p orbital along the axis of Vzz holds 0.87 electrons, and the two across it 0.81 each on average; Al2's p orbital along the axis of Vzz holds 0.88 electrons, and the two across it 0.81 each on average; Al3's p orbital along the axis of Vzz holds 0.97 electrons, and the two across it 0.76 each on average. These counts move charge from anions to cations, so they compare only between sites with like neighbours, and to about 0.03 electron. In our tests such counts followed large changes of a gradient, but not always those of about 10%.", "At Mg and Ni, a coarser mesh of k-points may change the gradient by up to a quarter, or by 0.04 × 10²¹ V/m² where it is small.", "Where the asymmetry is near 1, Vzz's sign and axis say little."]}, "run_times": {"this_property": ["Our DFT code, r²SCAN single point with electric field gradients, 2 runs (20 atoms): 12 s (264 k-points) and 18 s (576 k-points) on 16 vCPUs (AMD EPYC).", "Our DFT code, r²SCAN single point (20 atoms, 264 k-points): 16 s on 16 vCPUs (AMD EPYC).", "Together these used 12 vCPU-minutes."]}}